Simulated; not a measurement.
{"formula": "Sc8Al", "space_group": "I4/mmm", "property": "plasma frequency and Fermi velocity", "method": {"name": "r²SCAN", "program": "The DFT code and BoltzTraP2 26.3.1", "known_error": "In our tests on 28 metals, its plasma frequencies missed the measured ones by 13% in the median and were mostly too high, most of all in the magnets Fe and FeSn, at 1.7 and 2.6 times the measured."}, "notes": ["BoltzTraP2 interpolated the bands from 357 irreducible k-points. The sums over the Fermi surface are at 300 K, without spin–orbit coupling. The plasma frequency is Drude's, unscreened. All electrons are taken to have one mean free path λ, which isn't calculated. Correlations that make electrons heavier are left out.", "These are the figures of the magnetic order that is given, and can change much with that order.", "The remaining notes are on the crystal's structure and ground state.", "r²SCAN can give a metal moments that are too large, or that the real one lacks, and can choose the wrong order."], "caution": "The crystal's structure or ground state is in some doubt; see the notes after the results.", "structure": {"cell": {"a": 9.778, "c": 4.48}, "sites": [["Sc", "8h", 0.3423, 0.3423, 0], ["Sc", "8i", 0.3267, 0, 0], ["Al", "2a", 0, 0, 0]], "relaxed_in": "r²SCAN", "starting_structure": "a calculated one from the Alexandria database"}, "values": {"plasma_frequency_eV": 1.52, "rms_fermi_velocity_1e5_m_per_s": 1.44, "resistivity_times_mean_free_path_1e-16_ohm_m2": 32.7, "lowest_plasma_frequency_eV": 1.52, "highest_plasma_frequency_eV": 1.53, "resistivity_times_mean_free_path_along_best_axis_1e-16_ohm_m2": 31.7, "resistivity_times_mean_free_path_along_worst_axis_1e-16_ohm_m2": 33.1}, "ground_state": {"method": "r²SCAN", "program": "dft", "energy_above_hull_meV_per_atom": 79, "magnetic_order": "antiferromagnetic", "kind_of_order_is_decided_in_this_method": false}, "notes_on_the_results": {"notes": ["The plasma frequency is 1.52 eV in the ab plane and 1.53 along c, with a root mean square of 1.52. On their own k-mesh, these sums have 1.02 states per eV and atom at the Fermi level.", "The resistivity times λ is 33.1 × 10⁻¹⁶ Ω m² in the ab plane and 31.7 along c, with a harmonic mean of 32.7.", "The remaining notes are on the crystal's structure and ground state.", "The magnetic order is undecided, since the lowest states are too close to rank with confidence."]}, "run_times": {"this_property": ["r²SCAN single point with band energies, 7 runs (18 atoms, 320 k-points, spin-polarised): from 36 s (bands at 33 k-points) to 91 s (bands at 320 k-points) on 16 vCPUs (AMD EPYC), summing to 7.6 min.", "BoltzTraP2, band interpolation and Boltzmann transport, 4 runs (18 atoms, 34 bands): from 5 s (33 irreducible k-points) to 6 s (357 irreducible k-points) on 4 vCPUs, summing to 21 s.", "Together these used 2.0 vCPU-hours."]}}